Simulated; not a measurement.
{"formula": "Ba3Yb2O5Cl2", "space_group": "I4/mmm", "property": "orbital make-up of the electronic states", "method": {"name": "r²SCAN, with Löwdin's projections of the states", "program": "our DFT code", "known_error": "In our tests on 61 crystals, our DFT code and VASP agreed within 0.05 eV on a centre and 1 point on a share nine times in ten, but another choice of orbitals often changes a share by 10 to 60% of itself, and typically moves a centre by 0.1 eV, or by 0.3 for an early metal's d and 0.7 for a metal's p."}, "notes": ["Our DFT code projects the states on free atoms' orbitals, made orthogonal by Löwdin's method, and our own script averages over energy, so counts and shares are approximate.", "A shell's centre is the mean energy of the middle 80% of its filled states, over all its element's atoms, and its marks are the means around their 10% and 90% points. Its count includes its share of the bonds, so a formally empty shell has one too.", "What a shell has below the lowest energy that is counted, as in the 2s bands of N, O and F, is left out, so its count can be short.", "Energies are from the valence-band top, and states are counted down to −12 eV, or −17 for Ba 5p. A shell may have gaps between its marks, so its centre is a mean and needn't be a level. Weight in a distant band can pull a mark far out, and the centre too.", "The shares of the highest filled and the lowest empty state are means over any states that are degenerate with them. Those within 0.3 eV can differ, since a flatter band nearby can outweigh that state.", "The rest of the states lies in shells that aren't named, such as most elements' outer s, or in no orbital, as between the atoms. Most metals' empty p shells aren't projected on, so their neighbours' counts and shares take in part of that weight.", "The empty d shell of Ba is projected on for the shares, and not for the counts.", "The d shells of Ba and Yb are wide enough to take in part of the neighbours' states, so their weight in the filled states can be too high.", "These states are calculated without spin–orbit coupling, which would split Ba 5p and Yb 4f.", "The remaining notes are on the crystal's structure and ground state.", "r²SCAN binds trivalent Yb too weakly, by about 0.6 eV for each Yb atom beyond its usual error, and divalent YbCl₂ by 0.4, in our tests against measurement. It also puts Yb's filled 4f levels too high, which narrows the gap of a compound of divalent Yb or closes it.", "Beside the open 4f shell of trivalent Ce, Eu or Yb, the gap in r²SCAN usually opens at the 4f levels, and was 4 to 8 times too narrow in our tests on five oxides.", "With spin–orbit coupling a gap in r²SCAN is usually too narrow, so it needn't be nearer the real one than the gap without.", "r²SCAN can choose the wrong magnetic order, or give one to a crystal that really has none."], "caution": "The crystal's structure or ground state is in some doubt; see the notes after the results.", "structure": {"cell": {"a": 4.361, "c": 24.844}, "sites": [["Ba", "2a", 0, 0, 0], ["Ba", "4e", 0, 0, 0.1611], ["Yb", "4e", 0, 0, 0.4158], ["O", "2b", 0, 0, 0.5], ["O", "8g", 0, 0.5, 0.0949], ["Cl", "4e", 0, 0, 0.2954]], "relaxed_in": "r²SCAN", "starting_structure": "a calculated one from the Open Quantum Materials Database"}, "values": {"filled_shells": {"Ba 5p": {"electrons_per_atom": 5.9, "centre_eV": -11.93, "lower_mark_eV": -12.5, "upper_mark_eV": -11.2}, "Yb 5d": {"electrons_per_atom": 1.3, "centre_eV": -2.77, "lower_mark_eV": -4.5, "upper_mark_eV": -1.7}, "Yb 4f": {"electrons_per_atom": 13.0, "centre_eV": -1.36, "lower_mark_eV": -2.6, "upper_mark_eV": -0.3}, "O 2p": {"electrons_per_atom": 5.1, "centre_eV": -2.15, "lower_mark_eV": -3.2, "upper_mark_eV": -1.0}, "Cl 3p": {"electrons_per_atom": 5.7, "centre_eV": -3.57, "lower_mark_eV": -4.2, "upper_mark_eV": -2.8}}, "shares_within_0.3_eV_of_the_valence_band_top_percent": {"Yb 4f": 79, "O 2p": 18, "Yb 5d": 1, "Ba 5d": 1, "the rest": 1}, "shares_within_0.3_eV_of_the_conduction_band_bottom_percent": {"Yb 4f": 90, "O 2p": 8, "Yb 5d": 1, "the rest": 1}, "shares_of_the_highest_filled_state_percent": {"Yb 4f": 64, "O 2p": 33, "Yb 5d": 1, "Cl 3p": 1, "the rest": 2}, "shares_of_the_lowest_empty_state_percent": {"Yb 4f": 93, "O 2p": 5, "Ba 5d": 1, "the rest": 1}}, "ground_state": {"method": "r²SCAN", "program": "our DFT code", "energy_above_hull_meV_per_atom": 0, "magnetic_order": "antiferromagnetic", "kind_of_order_is_decided_in_this_method": false}, "notes_on_the_results": {"notes": ["The highest energy at which Ba 5p holds most of the states is −11.40 eV, and the next band begins 7.00 eV above that.", "The remaining notes are on the crystal's structure and ground state.", "The magnetic order is undecided, since the lowest states are too close to rank with confidence.", "The gap depends on the order: in r²SCAN and on the same k-points, another state, with a net moment of 2.0 μB per formula unit, has a gap that is 0.27 eV narrower.", "In its magnetic order, a distortion strains the crystal by up to 0.2%, which is averaged out in the structure that is given."]}, "run_times": {"this_property": ["Our DFT code, r²SCAN single point with density of states, 2 runs (24 atoms, 5×5×5 k-mesh, 900-point k-mesh for the density of states, spin-polarised): 3.2 to 6.9 min each on 16 vCPUs (AMD EPYC).", "Of these, the runs added for the analysis of the shells (methods run: r²SCAN) used 51 vCPU-minutes.", "Of these, the runs added for the analysis of the band edges (methods run: r²SCAN) used 1.8 vCPU-hours.", "A calculation may also rest on runs that weren't added for it."]}}